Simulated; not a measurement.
{"formula": "Cu4GaTe5", "space_group": "R3m", "property": "orbital make-up of the electronic states", "method": {"name": "r²SCAN+rVV10, with Löwdin's projections of the states", "program": "our DFT code", "known_error": "In our tests on 61 crystals, our DFT code and VASP agreed within 0.05 eV on a centre and 1 point on a share nine times in ten, but another choice of orbitals often changes a share by 10 to 60% of itself, and typically moves a centre by 0.1 eV, or by 0.3 for an early metal's d and 0.7 for a metal's p."}, "notes": ["Our DFT code projects the states on free atoms' orbitals, made orthogonal by Löwdin's method, and our own script averages over energy, so counts and shares are approximate.", "A shell's centre is the mean energy of the middle 80% of its filled states, over all its element's atoms, and its marks are the means around their 10% and 90% points. Its count includes its share of the bonds, so a formally empty shell has one too.", "Energies are from the Fermi level, and states are counted down to −12 eV, or −17 for Ga 4s, Ga 4p, Te 5s and Te 5p. A shell may have gaps between its marks, so its centre is a mean and needn't be a level. Weight in a distant band can pull a mark far out, and the centre too.", "Densities of states are of both spins, and are converged to about 5%, except beside narrow peaks and in dips. Those at the Fermi level are averaged over about 0.1 eV, so beside a steep edge they take in its tail.", "The rest of the states lies in shells that aren't named, such as most elements' outer s, or in no orbital, as between the atoms. Most metals' empty p shells aren't projected on, so their neighbours' counts and shares take in part of that weight.", "These states are calculated without spin–orbit coupling, which would split Te 5p."], "values": {"filled_shells": {"Cu 3d": {"electrons_per_atom": 9.7, "centre_eV": -2.7, "lower_mark_eV": -3.7, "upper_mark_eV": -1.4}, "Ga 4s": {"electrons_per_atom": 1.2, "centre_eV": -7.42, "lower_mark_eV": -12.6, "upper_mark_eV": -3.1}, "Ga 4p": {"electrons_per_atom": 1.9, "centre_eV": null, "lower_mark_eV": null, "upper_mark_eV": -1.9}, "Te 5s": {"electrons_per_atom": 1.8, "centre_eV": -11.52, "lower_mark_eV": -12.5, "upper_mark_eV": -7.5}, "Te 5p": {"electrons_per_atom": 4.5, "centre_eV": -3.08, "lower_mark_eV": -5.2, "upper_mark_eV": -0.6}}, "states_at_the_fermi_level_per_eV_per_atom": 0.56, "mean_states_per_eV_per_atom_in_ranges_from_the_fermi_level": {"−1.5 to 0 eV": 0.73, "−0.3 to 0 eV": 0.61, "0 to 0.3 eV": 0.46, "0 to 1.5 eV": 0.26}, "shares_at_the_fermi_level_percent": {"Te 5p": 65, "Cu 3d": 26, "Te 5s": 1, "Ga 4p": 1, "Ga 4s": 1, "the rest": 5}, "states_at_the_fermi_level_per_eV_per_atom_of_its_element": {"Cu 3d": 0.37, "Ga 4s": 0.043, "Ga 4p": 0.06, "Te 5s": 0.015, "Te 5p": 0.73}}, "structure": {"cell": {"a": 4.156, "c": 51.036}, "sites": [["Cu", "3a", 0, 0, 0], ["Cu", "3a", 0, 0, 0.1946], ["Cu", "3a", 0, 0, 0.3979], ["Cu", "3a", 0, 0, 0.7965], ["Ga", "3a", 0, 0, 0.5921], ["Te", "3a", 0, 0, 0.145], ["Te", "3a", 0, 0, 0.3485], ["Te", "3a", 0, 0, 0.5419], ["Te", "3a", 0, 0, 0.747], ["Te", "3a", 0, 0, 0.9493]], "relaxed_in": "r²SCAN+rVV10", "starting_structure": "a calculated one from the Alexandria database"}, "ground_state": {"method": "r²SCAN+rVV10", "program": "our DFT code", "energy_above_hull_meV_per_atom": 50, "magnetic_order": "none"}, "notes_on_the_results": {"notes": ["Part of Ga 4p lies far down, among the s bands, which pull its lower mark down to −12.3 eV, and can pull its centre too, which comes out at −5.40 eV, so neither is given as a value.", "Within 1.5 eV of the Fermi level the density of states, per eV and atom and averaged over about 0.1 eV, is highest (0.92) at −1.45 eV. It stays above half of that from −2.83 to +0.13 eV, which reaches beyond those 1.5 eV. Within 1.5 eV of the Fermi level it is lowest (0.13) at +0.90 eV."]}, "run_times": {"this_property": ["Our DFT code, r²SCAN+rVV10 single point with density of states (10 atoms, 10×10×10 k-mesh, 18×18×18 k-mesh for the density of states): 3.3 min on 16 vCPUs (Intel Xeon)."]}}